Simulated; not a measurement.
{"formula": "PuSe2", "space_group": "P4/nmm", "property": "magnetic ground state among collinear orders", "method": {"name": "r²SCAN", "program": "dft", "known_error": "On compounds of Ce, Yb and the actinides in our tests, it told rightly whether a magnet has a net moment or is an antiferromagnet in 29 of 41, and gave moments to 30 of 43 that have no magnetic order."}, "notes": ["The moments are spins alone, and a site's is that within a sphere whose radius is about 0.4 of its atom's shortest bond.", "A label such as Se1 counts that element's sites, in the structure's order.", "The values with spin–orbit coupling rest on a further run, with no atom moved and the spins started along c. All the others leave it out.", "The polarisation is averaged over about 0.1 eV.", "A real form can lie above another if it is made at high pressure or temperature. DFT can also misrank two forms, as r²SCAN puts rutile above anatase, and hcp Co above bcc.", "A partly filled 5f shell has several states in r²SCAN, and a calculation can end in one that is up to 0.1 eV per atom above the lowest, with another gap and another ranking of the magnetic orders.", "The moments on plutonium are the spins alone, without the orbital moment, which opposes the spin and is usually as large or larger. The real moments on plutonium, and their order, may be quite different, or they may vanish. With five 5f electrons plutonium's real moment is about 1 μB at most, and with six it is zero, so a larger spin here doesn't mean a larger real moment.", "r²SCAN puts the filled 5f levels of plutonium too high and the empty ones too low, which can close a gap, and then makes its magnetic order and spin polarisation unreliable.", "r²SCAN can give a metal moments that are too large, or that the real one lacks, and can choose the wrong order."], "caution": "Some of these results are doubtful; see the notes after them.", "values": {"magnetic_order": "ferromagnetic", "kind_of_order_is_decided_in_this_method": true, "net_moment_μB_per_formula_unit": 4.99, "magnetisation_T": 0.81, "site_moments_μB": {"Pu": 4.87, "Se1": -0.06, "Se2": -0.11}, "spin_polarisation_at_fermi_level_percent": 78, "with_spin_orbit": {"sizes_of_spin_moments_μB": {"Pu": 4.67}, "net_spin_moment_μB_per_formula_unit": 4.8}, "without_it_on_the_same_k_points": {"sizes_of_spin_moments_μB": {"Pu": 4.85}, "net_spin_moment_μB_per_formula_unit": 4.96}, "list_of_orders": [{"order": "parallel spins", "energy_meV_per_magnetic_atom": 0}, {"order": "spins opposed in none of the Pu–Pu pairs at 4.13 Å, all at 4.77 Å, none at 5.47 Å and none at 5.85 Å", "energy_meV_per_magnetic_atom": 3.5}, {"order": "spins opposed in 1/4 of the Pu–Pu pairs at 4.13 Å, 1/4 at 4.77 Å, 1/4 at 5.47 Å and half at 5.85 Å", "energy_meV_per_magnetic_atom": 13.0}, {"order": "spins opposed in none of the Pu–Pu pairs at 4.13 Å, none at 4.77 Å, all at 5.47 Å and none at 5.85 Å", "energy_meV_per_magnetic_atom": 16.9}, {"order": "spins opposed in half of the Pu–Pu pairs at 4.13 Å, half at 4.77 Å, half at 5.47 Å and all at 5.85 Å", "energy_meV_per_magnetic_atom": 17.1}]}, "structure": {"origin_choice": 2, "cell": {"a": 4.135, "c": 8.397}, "sites": [["Pu", "2c", 0.25, 0.25, 0.2752], ["Se", "2a", 0.75, 0.25, 0], ["Se", "2c", 0.25, 0.25, 0.6379]], "relaxed_in": "r²SCAN", "starting_structure": "a calculated one from the Materials Project"}, "ground_state": {"method": "r²SCAN", "program": "dft", "energy_above_hull_meV_per_atom": 13}, "notes_on_the_results": {"notes": ["By their coarse meshes of k-points, the list's energies can be several meV off.", "The crystal lies 13 meV per atom above another structure of this formula, one built by analogy with a form of NdSe₂, in space group P2_1/c.", "The pairs that Se bridges at over 140° are Pu–Se–Pu at 5.85 Å (152°).", "This is the lowest state found from 11 collinear starts. The list's distances and energies, per Pu, are from rougher runs with fewer k-points, on the structure relaxed from parallel spins. With the two compared states relaxed and with the full k-points, the best other state lies 4.4 meV per Pu higher. The list leaves out further states, from +18.7 up.", "Spin–orbit coupling takes the ground state's density of states at the Fermi level from 0.62 to 0.44 per eV per atom. So large a change may come from a sharp peak, and is then unreliable."]}}